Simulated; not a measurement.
{"property": "core-level binding energies and their shifts (XPS)", "surface": "fluorinated monoclinic HfO₂(-111), with 18.3 F per nm²", "species": "H2O (water), adsorbed whole. Its O is bonded to 1 Hf of the surface. It donates 1 hydrogen bond. Within the slab 1 Hf–F bond opened.", "structure_from": "r²SCAN+rVV10 in our DFT code relaxed it, after a search with a learned potential. It's the lowest structure found in which the adsorbate stays whole, and its reactions, which may lead lower, weren't searched for. In that functional it lies at -1.18 eV from the clean slab and the free adsorbate.", "series": ["Core levels after adsorption of the hydrides of C, N, O and F on fluorinated monoclinic HfO₂(-111), with 18.3 F per nm², changing the element", "Core levels after adsorption of the hydrides of group 16 on fluorinated monoclinic HfO₂(-111), with 18.3 F per nm², changing the element", "Core levels after adsorption of water and the alcohols, ROH, on fluorinated monoclinic HfO₂(-111), with 18.3 F per nm², changing the group R", "Core levels after adsorption of OHx on fluorinated monoclinic HfO₂(-111), with 18.3 F per nm², changing the number of H", "Core levels after adsorption of oxidants on fluorinated monoclinic HfO₂(-111), with 18.3 F per nm², changing the oxidant", "Core levels after adsorption of H2O on fluorinated crystalline oxides, changing the oxide", "Core levels after adsorption of H2O on monoclinic HfO₂(-111), changing how the surface is ended"], "slab": "The slab was cut from the bulk crystal, with 3 trilayers, of which the lowest is held. Some of the top layer's O were each exchanged for two F, at places that were sought with the learned potential PET-MAD and ranked in r²SCAN+rVV10. That layer is an oxyfluoride, with about a quarter of the F below the surface. Its back has the same ending, which is held too. Here its cell has 48 F, 36 Hf, 49 O and 2 H in all, on 1.31 nm², which makes 0.76 of the added species per nm². The clean face is metastable, as a rearranged form of a slab of 132 atoms lies about 2.0 eV lower in r²SCAN+rVV10.", "definition": "A binding energy is the energy that takes one electron out of that atom's core shell, with the other electrons relaxed and the nuclei held, as in the main line of an X-ray photoelectron spectrum (XPS). It counts from the clean face's vacuum level, with the substrate's own lines held where they are on the clean face, as spectra are aligned in practice. A measured spectrum counts from the sample's Fermi level, and so lies several eV lower, so it's the distances between the lines here, the substrate's included, that compare with one. A shift is this line less the other, so that a positive one is a higher binding energy. Its initial-state part is the change in the depth of the shell's Kohn–Sham level without a hole, and its final-state part is the rest, which is negative where the hole is better screened. Satellites, multiplets and vibrations are left out.", "method": "Plane-wave PAW DFT in VASP 6.6.1, in r²SCAN, HSE06 and PBEsol, all on that one structure, with a cutoff of 450 eV, real-space projectors, Gaussian smearing of 0.05 eV, the Γ point, and the Coulomb kernel cut off across the vacuum. The PAW files are F, Hf_sv_GW, O and H. Each energy is the difference of two self-consistent total energies, with and without the hole (ΔSCF). The hole is spherical and has no spin, and the rest of the core is frozen. The runs have no spin. The electron leaves the slab. Our own classical correction turns the thin slab, with a hole in every cell, into a thick solid with one hole. It treats the hole as a charge in a layered dielectric (after Komsa and Pasquarello, Phys. Rev. Lett. 110, 095505, 2013), whose permittivity is the slab's own answer to a field in r²SCAN. With a hole the bands' fillings are held, with few or no empty bands, so VASP's warnings of too few bands and of their order are expected. The energy is minimised until a step gains under 3 meV, or for at most 16 steps (twice, if those still gain over 30), in PBEsol from the ground state's orbitals, and then in each other functional from the last one's. That aims at the state which grows out of the ground state, though where the hole pulls an empty level down, electrons can drift into it. Charges are Bader's, from critic2, and count the hole's own. They're only a rough guide to a shift, since a hole makes its atom's basin swell, and the border between two atoms of one element moves easily. So a species' gain of Bader electrons overstates what the hole draws from the slab, most of all where its atom is bonded to the surface. A bond here is a distance within about 0.4 Å of the sum of two covalent radii.", "scale": "The calculation gives only differences, so each functional is made to match one measured line of each element, which no shift depends on: O 1s at 539.9 eV in H2O gas (as given by Ozaki et al., 2016); Hf 4f7/2 at 14.2 eV from the Fermi level in hafnium (as given by the X-Ray Data Booklet), with HSE06 made to match r²SCAN on HfCl4 gas instead; F 1s at 694.31 eV in HF gas (as given by Beach, 1985). ", "known_errors": "Our lab check was on OH, water and small molecules on oxides, half of them on TiO₂. r²SCAN missed 14 measured shifts between two lines of one element in one sample by 0.30 eV on average, or 11% of their mean size (HSE06 by 0.31 eV and PBEsol by 0.29 eV), and by 1.1 at most, and had the right sign in 14 of the 14 of 0.2 eV or more. It missed 4 distances between lines of unlike elements by 0.34 eV on average, or 0.16% (HSE06 by 0.26 eV and PBEsol by 0.53 eV), and by 0.5 at most. That met our own marks. It had no case like this one, with such a species on this sort of substrate, so these values' errors may be larger. A transition metal's own line in a compound is less sure: r²SCAN missed 6 measured shifts of Ti, Cr, Fe and Co between gases by 0.45 eV on average, or 18% (HSE06 by 0.30 eV). The scale of Hf is set in a metallic crystal, and carries over to other materials less well. On such scales r²SCAN's binding energies of gases were off from measurements by -0.1 to +0.1 eV for Sn, -1.2 to -0.3 eV for Ti, -1.1 to -0.3 eV for Cr, +0.3 to +0.4 eV for Fe and +0.2 to +0.9 eV for Co (at most 0.3%), and no other element was tested. A distance between such a line and another element's has that error too, and shifts between like compounds should be surer. On the molecules by which we chose the PAW files, r²SCAN's shifts differed on average from those of all-electron PySCF, whose whole core relaxes, by 0.03 eV for O (2%; 8 molecules; 0.05 eV in the final-state part alone), 0.04 eV for Hf (2%; 3 molecules; 0.25 eV in the final-state part alone) and 0.03 eV for F (3%; 8 molecules; 0.01 eV in the final-state part alone). In tests on a few insulators and semiconductors, a line moved by 0.03 eV on average and 0.16 at most with the holes twice as far apart, at the same coverage (21 holes, in PBEsol); by 0.03 eV on average and 0.10 at most with a thicker slab (9 holes, in PBEsol); by 0.01 eV on average and 0.08 at most with a finer k-mesh (15 holes, in PBEsol); by 0.03 eV on average and 0.13 at most with a cutoff of 600 eV and exact projectors (9 holes, in r²SCAN). Between our thin slabs of one compound, the distance of the substrate's own lines from each other varies by up to about 0.4 eV (0.7 in SrTiO₃). No shift of a surface species from a free molecule was checked against measurements, and such a one also has the error of the face's vacuum level. The lines are for this coverage, and include the field of the species in the other cells. In three PBEsol tests outside metals, a quarter of the coverage moved a line by 0.14 to 0.37 eV, or 14 to 27% of the species' change to the vacuum level. A line also depends on its structure: bonds 0.02 Å shorter moved one molecule's Hf 4f by 0.22 eV.", "substrate": {"about": "Its own lines are of a hole on one atom near the clean slab's middle, which is only 5 Å under its outermost atoms, moved by their initial-state shifts to the mean of that element's atoms there.", "binding_energy_eV": {"Hf 4f7/2": {"r²SCAN": 23.8, "HSE06": 23.9, "PBEsol": 23.3}, "O 1s": {"r²SCAN": 537.84, "HSE06": 537.95, "PBEsol": 537.83}}, "standard_deviation_of_those_atoms'_levels_in_r²SCAN_eV": {"Hf": 0.08, "O": 0.21}, "electronic_permittivity_in_the_slab's_middle_in_r²SCAN": 4.4, "change_of_the_vacuum_level_from_the_clean_face's_in_r²SCAN_eV": -0.37}, "lines": [{"line": "O 1s", "atom": "O1", "which_is": "O in H2O, bonded to 2 H, and to Hf of the surface", "atoms_like_it_with_itself": 1, "bond_lengths_ang": {"H": [0.97, 0.98], "surface Hf": [2.27]}, "hydrogen_bonds": ["donated to F, 1.67 Å from the H"], "height_over_the_clean_face's_outermost_heavy_atom_ang": 0.0, "binding_energy_eV": {"r²SCAN": 540.88, "HSE06": 540.93, "PBEsol": 540.71}, "shifts": [{"from": "the substrate's own line", "eV": {"r²SCAN": 3.05, "HSE06": 2.99, "PBEsol": 2.88}, "initial-state_part_in_r²SCAN_eV": 0.93, "final-state_part_in_r²SCAN_eV": 2.12}, {"from": "free H2O's O bonded to 2 H", "eV": {"r²SCAN": 0.98, "HSE06": 1.03, "PBEsol": 0.81}, "initial-state_part_in_r²SCAN_eV": 3.05, "final-state_part_in_r²SCAN_eV": -2.07}], "in_r²SCAN": {"bader_charge_without_and_with_the_hole_e": [-1.37, null], "species'_gain_of_bader_electrons_with_the_hole": 0.18, "correction_for_the_hole's_images_already_included_eV": 2.53}}, {"line": "Hf 4f7/2", "atom": "Hf2", "which_is": "surface Hf bonded to 3 O and 4 F, and to O of the species", "atoms_like_it_with_itself": 1, "bond_lengths_ang": {"O": [1.96, 2.06, 2.29], "F": [2.04, 2.06, 2.12, 2.4], "species O": [2.27]}, "height_over_the_clean_face's_outermost_heavy_atom_ang": -2.1, "binding_energy_eV": {"r²SCAN": 24.9, "HSE06": 25.02, "PBEsol": 24.34}, "shifts": [{"from": "the substrate's own line", "eV": {"r²SCAN": 1.09, "HSE06": 1.13, "PBEsol": 1.04}, "initial-state_part_in_r²SCAN_eV": 0.78, "final-state_part_in_r²SCAN_eV": 0.31}], "in_r²SCAN": {"bader_charge_without_and_with_the_hole_e": [2.73, 2.92], "correction_for_the_hole's_images_already_included_eV": 2.24}}, {"line": "F 1s", "atom": "F3", "which_is": "surface F bonded to Hf", "atoms_like_it_with_itself": 1, "bond_lengths_ang": {"Hf": [1.92]}, "height_over_the_clean_face's_outermost_heavy_atom_ang": -0.5, "binding_energy_eV": {"r²SCAN": 691.2, "HSE06": 691.19, "PBEsol": 691.11}, "in_r²SCAN": {"bader_charge_without_and_with_the_hole_e": [-0.68, 0.04], "correction_for_the_hole's_images_already_included_eV": 2.37}}, {"line": "Hf 4f7/2", "atom": "Hf4", "which_is": "surface Hf bonded to 4 F and 4 O", "atoms_like_it_with_itself": 1, "bond_lengths_ang": {"F": [1.94, 2.07, 2.19, 2.21], "O": [2.09, 2.14, 2.24, 2.38]}, "height_over_the_clean_face's_outermost_heavy_atom_ang": -2.2, "binding_energy_eV": {"r²SCAN": 24.94, "HSE06": 25.05, "PBEsol": 24.38}, "shifts": [{"from": "the substrate's own line", "eV": {"r²SCAN": 1.13, "HSE06": 1.15, "PBEsol": 1.08}, "initial-state_part_in_r²SCAN_eV": 0.8, "final-state_part_in_r²SCAN_eV": 0.33}], "in_r²SCAN": {"bader_charge_without_and_with_the_hole_e": [2.74, 2.93], "correction_for_the_hole's_images_already_included_eV": 2.24}}], "agreement_of_the_functionals": {"shifts_whose_sign_they_agree_on": 4, "shifts_whose_sign_they_disagree_on": 0, "their_mean_span": "0.13 eV, or 9% of the shifts' mean size"}, "clean_face's_top_atoms'_binding_energies_in_r²SCAN_eV": ["F bonded to Hf, 0.0 Å deep: 690.96", "Hf bonded to 5 F and 3 O, 1.8 Å deep: 24.59", "O bonded to 3 Hf, 1.9 Å deep: 538.40", "F bonded to 2 Hf, 0.9 Å deep: 692.22", "F bonded to 3 Hf, 1.4 Å deep: 693.89", "Hf bonded to 5 F and 4 O, 2.1 Å deep: 25.17", "Hf bonded to 3 O and 4 F, 2.2 Å deep: 24.73", "Hf bonded to 3 F and 4 O, 2.7 Å deep: 24.60"], "structure": {"about": "In Å, with z along the outward normal. The atoms with lines are numbered, and the rest of the species and the slab's nearest atoms follow.", "cell_ang": [[11.87, 0.0, 0.0], [-4.945, 11.033, 0.0], [0.0, 0.0, 22.0]], "atoms": ["O1 0.00 0.00 0.00", "Hf2 0.68 -0.25 -2.16", "F3 -4.07 3.26 -0.56", "Hf4 -1.80 2.08 -2.28", "H -0.89 0.38 0.15", "H 0.14 -0.74 0.60", "F -2.16 1.16 -0.61", "Hf -5.04 3.45 -2.20", "O 0.23 1.66 -2.05", "F 2.18 -0.79 -0.87", "O 0.60 -0.69 -4.16", "F -0.51 -1.85 -1.66", "F -1.08 3.50 -0.97", "F 2.60 0.22 -2.92", "O -1.44 0.07 -2.94", "F -3.01 3.85 -2.74", "F -3.92 1.47 -2.42", "O -2.18 2.05 -4.49", "O -0.56 3.85 -3.27", "F 1.74 -2.36 -2.56", "F -6.24 1.94 -1.48", "F 0.66 -3.32 -0.05", "O -5.46 5.35 -1.89", "F -2.81 6.03 -1.17", "F -4.88 0.29 -0.01", "Hf 1.05 3.48 -1.82", "F -3.43 -1.35 -1.17", "Hf 3.76 -1.64 -2.12", "F 2.76 2.26 -1.19", "Hf -1.05 0.25 -5.12"]}, "run_times": ["the ground state of a slab in VASP, in PBEsol and then r²SCAN and then HSE06, with its answer to a field (135 atoms): 5,567 s on 16 vCPUs (AMD EPYC).", "a core hole of a slab in VASP, in PBEsol and then r²SCAN and then HSE06, 4 runs (135 atoms): 2,740 to 3,216 s each on 16 vCPUs (AMD EPYC, Intel Xeon)."]}